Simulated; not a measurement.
{"formula": "CuPtRhS4", "space_group": "Imma", "property": "refractive index and optical absorption", "method": {"name": "r²SCAN by independent particles, moved to HSE06's gap, without excitons, local fields, phonons or spin–orbit coupling", "program": "dft", "known_error": "In our tests on 54 crystals with direct gaps over 1.2 eV, it missed the refractive index measured below the gap by 3% on average, while Abbe numbers were about a quarter too high, and absorption near the edge was often only half the measured."}, "notes": ["If p, d or f levels of Pt form a band edge, spin–orbit coupling mixes them, which can brighten a weak or forbidden transition, though not one that parity forbids.", "The onsets share the error of HSE06's gap. In our tests on 13 compounds of Ru, Rh or Os without moments, to which it gave under 2.3 eV, HSE06's gap was always wider than the measured one, by 0.35 eV on average.", "Coordinates of k are in the reciprocal axes of the conventional cell.", "The remaining notes are on the crystal's structure and ground state.", "r²SCAN puts Cu's and Ag's filled d levels too high, so such a compound's gap is typically 0.6 to 1.1 eV too narrow, and can close."], "structure": {"cell": {"a": 6.953, "b": 7.032, "c": 9.889}, "sites": [["Cu", "4e", 0, 0.25, 0.6298], ["Pt", "4a", 0, 0, 0], ["Rh", "4c", 0.25, 0.25, 0.25], ["S", "8h", 0, 0.021, 0.2415], ["S", "8i", 0.2326, 0.25, 0.0107]], "relaxed_in": "r²SCAN", "starting_structure": "a calculated one from the Alexandria database"}, "values": {"refractive_index_at_long_wavelengths": 3.6, "electronic_permittivity": 13.0, "refractive_index_at_589_nm": 4.46, "refractive_index_at_589_nm_by_polarisation": {"along a": 4.52, "along b": 4.5, "along c": 4.37}, "birefringence_at_long_wavelengths": 0.02, "birefringence_at_589_nm": 0.153, "abbe_number": null, "onset_of_direct_absorption_at_1_per_μm_eV": 1.59, "onset_above_band_gap_eV": 0.32, "onset_of_direct_absorption_at_10_per_μm_eV": 1.77, "direct_absorption_at_589_nm_per_μm": 17, "efficiency_of_an_ideal_solar_cell_0.5_μm_thick_by_direct_absorption_percent": 23.3}, "ground_state": {"method": "r²SCAN", "program": "dft", "energy_above_hull_meV_per_atom": 0, "magnetic_order": "none"}, "notes_on_the_results": {"notes": ["Every transition is moved up by 0.74 eV, which makes the least direct gap 1.54 eV, as in HSE06. The band gap in HSE06 is 1.28 eV, and without phonons nothing is absorbed between the two.", "The transition across r²SCAN's least direct gap, at the zone-boundary point k = (0, 0, 1), is weak: its Kane energy 2|p|²/m is 0.02 eV, as a mean over polarisations (0.00 along a, 0.06 along b and 0.00 along c). The first transition at that point whose mean Kane energy is 1 eV or more lies 0.15 eV higher.", "The polarisations' onsets lie close together: their spread, from where one reaches 1 per μm to where all do, is 0.04 eV.", "Up to 9 eV, the mean ε₂, smoothed, has peaks of 18 at 2.9 eV and 7.6 at 6.9 eV.", "Light of 589 nm lies above the direct gap, so the index there is the real part of a complex one, which we haven't tested and which can change fast with the wavelength. The mean index doesn't rise from 656 nm to 486, where it is 4.41 and 4.38, so it has no Abbe number.", "Sunlight (AM1.5G) offers 36.4 mA/cm² above the band gap of 1.28 eV, of which a film 500 nm thick on a mirror, with no reflection at its front, absorbs 26.0 by direct transitions. With only the radiative loss of a perfect absorber with that gap, a film's efficiency would be 23.3%.", "Spin–orbit coupling, which is left out, widens the band gap by 0.06 eV, but hardly changes the least direct one."]}, "run_times": {"this_property": ["HSE06 single point with band energies, 2 runs (14 atoms, 4×4×4 k-mesh): 39 s (bands at 1 k-point) and 52 s (bands at 4 k-points) on 16 vCPUs (AMD EPYC).", "r²SCAN single point with independent-particle optics, 2 runs (14 atoms, 5×5×5 k-mesh): 25 s (1 k-point for the optics, 40 empty bands) and 13 min (69 empty bands) on 4 vCPUs (AMD EPYC).", "Together these used 79 vCPU-minutes."]}}